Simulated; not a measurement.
{"step": "Mo(PhEt)2* + O* → Mo(PhEt)* + cyclo[C(CH2CH3)(O)CHCHCHCHCH]*", "abbreviations": {"PhEt": "ethylbenzene, C8H10"}, "face": "Mo(110)", "about": "Part of a network of reactions for the thermal atomic layer deposition of Mo on itself. The slab was cut from the crystal at rev-vdW-DF2's lattice (a = 3.149 Å), and is 6.7 Å thick, with its lowest 50% of atoms held. In rev-vdW-DF2's tests of this slab with Cl, CO and an adatom, a finer k-mesh than the energies' moved an energy of adsorption by up to 0.03 eV (1.5%), a wider cell (where the site was the same) by 0.02 eV (0.8%), and more held layers by 0.02 eV (0.9%), where the percentages are of those energies' mean size. ", "method": "Plane-wave PAW DFT in our DFT code. rev-vdW-DF2 made the structures and vibrations, from starts that learned potentials proposed, and r²SCAN+rVV10, optB88-vdW and RPBE are single points on those structures. optB88-vdW is close kin to rev-vdW-DF2, so their agreement shows little, and RPBE has no dispersion, so it binds large fragments too weakly. A star marks what is adsorbed. Each fragment is alone in its cell on a clean face, where a film that grows is crowded and rough. Energies are electronic, with no zero-point energy unless they say so. The slab is Mo100, with its lowest 50 atoms held, in a cell of 1.75 nm² by 30 Å, with a dipole correction. Its k-mesh is 2×2 shifted for structures and 3×3 for energies, which are extrapolated from a Gaussian smearing of 0.2 eV. Each energy had a search for lower electronic states. rev-vdW-DF2's also tested for a magnet, and the other methods have spin only where it found one. Wavenumbers are with the slab held still, so by the reduced mass the stretch of a bond to one of its atoms is too low, by up to about half where that atom is much the lighter. Reactants and products are each at their lowest found, and apart, from runs that aren't among those timed here. For a metal complex that any cycle doses, a whole silane, H2, O2, O3 and N2O, that is only among the forms in which it lands from the gas. Atoms count as bonded within 1.22 times the sum of their covalent radii plus 0.1 Å, and hollows of different stacking aren't told apart.", "search": "The learned potential PET-MAD began 64 scans, and refined the lowest, which it also tried at 24 other places. Another learned potential climbed from 32 copies of the lowest tops. DFT tried 4 of the lowest paths, and a lower one may exist. Moves between sites and conformers are taken to be faster than the step. One calculator jumped between all these structures, which is the likely cause of any warning on its trajectory's energy.", "known_errors": ["Against 15 barriers of small molecules on Ru, Rh, Ir and NiAl, derived from measurements (three are those of functionals that match molecular beams, one of them RPBE), the mean absolute error was 0.41 eV (46% of the mean size) in rev-vdW-DF2, 0.50 (55%) in r²SCAN+rVV10, 0.35 (39%) in optB88-vdW and 0.16 (18%) in RPBE. On average rev-vdW-DF2 put the 7 from the gas 0.56 eV (77%) too low, the 5 splittings on the surface 0.29 eV (31%) too low and the 3 recombinations 0.28 eV (22%) too high. In rev-vdW-DF2, 29 differences between them of over 0.2 eV (0.87 on average) were 58% off, and 86% had the right sign. So rev-vdW-DF2 missed our pass mark (0.2 eV and 25%, with differences under 50% off and 85% right in sign). RPBE met it. Trends between faces are barely tested. No measured case had a halogen, a precursor or a large ligand, or was on Mo or a silicide.", "In all 26 whole reactions that were checked against tabulated enthalpies (of metal halides, carbonyls and RuO₄), all four methods put the way from the gaseous precursor to the film too far uphill, by a mean 1.6 to 1.9 eV a molecule (47% to 57% of the mean size). Their spread doesn't show this error, and how it's shared among the steps is unknown.", "A random 162 steps were searched again on PET-MAD alone, about three times as hard and from another seed. In rev-vdW-DF2 its top was over 0.1 eV lower (about 14% of a typical barrier) in 24, and that much higher in 11. Only 10 of the lower ones were converged saddles that lead to the products, and those were at most 0.5 eV lower.", "As a test of the program alone, VASP made r²SCAN+rVV10 single points on the same structures for 1099 steps of smaller fragments without spin. Its barriers differed from our DFT code's by a mean 0.004 eV (0.6% of their mean size), and by at most 0.03."], "outcome": "On the lowest proposed path DFT couldn't converge this step's saddle, so the barrier is only an estimate, which may be too high or too low. The top is no stationary point: DFT relaxed it with its reacting coordinates held where PET-MAD's path was highest, and with springs on any other bond within the adsorbate that was about to part. Its distances from the slab were held too, as a first relaxation slid away from that point or was otherwise unsound. ", "reaction_energy_eV": {"rev-vdW-DF2": -1.53, "r²SCAN+rVV10": -1.68, "optB88-vdW": -1.36, "RPBE": -0.71, "range": "0.97 eV, 73% of their mean size (0.32 eV without RPBE)", "signs": "agree"}, "in_rev-vdW-DF2": {"apart": {"Mo(PhEt)2*": "C to 1 Mo (×3); C to 3 Mo; C to 2 Mo", "O*": "O to 3 Mo", "Mo(PhEt)*": "Mo to 4 Mo; C to 1 Mo (×3); C to 3 Mo; C to 2 Mo (×2)", "cyclo[C(CH2CH3)(O)CHCHCHCHCH]*": "O to 2 Mo; C to 2 Mo (×3); C to 1 Mo (×2)"}, "at_the_top": {"bonds_to_the_slab_Å": {"C9–Mo(s)": [2.12], "C10–Mo(s)": [2.31, 2.55, 2.58], "C12–Mo(s)": [2.27], "C14–Mo(s)": [2.3, 2.38], "C16–Mo(s)": [2.38, 2.49], "C18–Mo(s)": [2.35, 2.41], "O38–Mo(s)": [1.98, 2.01, 2.13]}, "own_bonds_Å": {"C2–C6": 1.54, "C6–C9": 1.51, "C9–C10": 1.48, "Mo1–C12": 2.24, "C10–C12": 1.5, "Mo1–C14": 2.33, "C12–C14": 1.49, "C14–C16": 1.48, "C9–C18": 1.49, "C16–C18": 1.49, "C20–C24": 1.53, "Mo1–C27": 2.27, "C24–C27": 1.5, "Mo1–C28": 2.21, "C27–C28": 1.44, "Mo1–C30": 2.18, "C28–C30": 1.44, "Mo1–C32": 2.19, "C30–C32": 1.43, "Mo1–C34": 2.18, "C32–C34": 1.43, "Mo1–C36": 2.23, "C27–C36": 1.43, "C34–C36": 1.43}, "bader_charge_e": -2.05, "bader_charges_e": {"Mo1": 1.13, "C2": -0.03, "C6": 0.07, "C9": -0.17, "C10": -0.32, "C12": -0.35, "C14": -0.41, "C16": -0.28, "C18": -0.27, "C20": 0.03, "C24": 0.07, "C27": -0.12, "C28": -0.15, "C30": -0.14, "C32": -0.14, "C34": -0.14, "C36": -0.16, "O38": -1.07}, "work_function_eV": {"clean": 4.84, "with_it": 3.81}, "d_band_centre_of_the_bonded_atoms_when_clean_eV": -0.2, "largest_move_of_a_slab_atom_Å": 0.34, "structure_Å": "Mo1 0.00 0.00 4.26; C2 2.62 -0.99 4.82; H3 3.13 -1.30 5.74; H4 1.67 -1.59 4.79; H5 2.38 0.09 4.94; C6 3.44 -1.21 3.54; H7 4.39 -0.66 3.60; H8 3.70 -2.28 3.43; C9 2.65 -0.76 2.34; C10 1.50 -1.59 1.92; H11 1.59 -2.65 2.25; C12 0.17 -1.01 2.26; H13 -0.71 -1.67 2.38; C14 -0.05 0.44 1.97; H15 -1.08 0.85 2.07; C16 1.11 1.35 2.08; H17 1.00 2.27 2.67; C18 2.45 0.70 2.12; H19 3.22 1.31 2.62; C20 0.34 1.25 8.83; H21 -0.52 0.65 9.15; H22 1.06 1.28 9.66; H23 -0.02 2.28 8.66; C24 0.97 0.68 7.56; H25 1.84 1.28 7.27; H26 1.34 -0.34 7.76; C27 -0.04 0.65 6.44; C28 -0.18 1.77 5.56; H29 0.47 2.64 5.67; C30 -1.23 1.77 4.57; H31 -1.31 2.60 3.86; C32 -2.09 0.64 4.42; H33 -2.83 0.61 3.61; C34 -1.88 -0.53 5.23; H35 -2.48 -1.43 5.07; C36 -0.87 -0.49 6.25; H37 -0.67 -1.40 6.82; O38 4.97 0.19 1.26; Mo(s) 3.27 -0.67 0.32; Mo(s) 1.51 -3.35 0.04; Mo(s) 0.44 -0.84 0.02; Mo(s) -0.37 1.78 0.12; Mo(s) 2.26 1.79 0.05; Mo(s) 6.10 -0.84 0.01; Mo(s) 5.09 1.77 0.03"}}, "notes": ["Mo(PhEt)2* is taken as it lands from the gas, with no full bond from its Mo to the slab. A form with one may be much lower, and may be the one in which it lands on another face.", "Whatever has over nine atoms other than H is in a wider cell than the rest. Each energy is taken against its own cell's clean slab."], "notes_on_the_results": {"doubts": ["Mo(PhEt)* has a ring that lies on the slab, and holds its Mo by only one carbon, so it's well on the way to splitting."]}, "run_times": ["a search for a fragment's poses with the learned potential PET-MAD (137 atoms): 719 s on 16 vCPUs (AMD EPYC).", "a search for a step's saddles with the learned potential PET-MAD (138 atoms): 8,432 s on 16 vCPUs (AMD EPYC).", "rev-vdW-DF2 search for a saddle and its ends in our DFT code, with the learned potential PET-MAD choosing the steps (138 atoms): 10,191 s on 16 vCPUs (AMD EPYC).", "rev-vdW-DF2 relaxation of a slab in our DFT code (100 atoms): 112 s on 16 vCPUs (AMD EPYC).", "a run of our DFT code that needed more memory, 2 runs (100 to 138 atoms): 297 to 369 s each on 16 vCPUs (AMD EPYC, Intel Xeon).", "rev-vdW-DF2 single point on a slab in our DFT code, with a search for lower electronic states, 2 runs (100 to 138 atoms): 701 to 704 s each on 32 vCPUs (Intel Xeon).", "r²SCAN+rVV10 single point on a slab in our DFT code, with a search for lower electronic states, 2 runs (100 to 138 atoms): 468 to 530 s each on 16 vCPUs (AMD EPYC).", "optB88-vdW single point on a slab in our DFT code, with a search for lower electronic states, 2 runs (100 to 138 atoms): 132 to 151 s each on 16 vCPUs (AMD EPYC).", "RPBE single point on a slab in our DFT code, with a search for lower electronic states, 2 runs (100 to 138 atoms): 116 to 186 s each on 16 vCPUs (AMD EPYC).", "rev-vdW-DF2 single point on a slab in our DFT code, with a search for lower electronic states (100 atoms): 77 s on 16 vCPUs (AMD EPYC).", "searches for saddles and their ends with a learned potential, and not DFT (138 atoms): 12 s on one shared H100.", "rev-vdW-DF2 relaxation of a held top in our DFT code, with the learned potential PET-MAD choosing the steps (138 atoms): 504 s on 16 vCPUs (AMD EPYC).", "rev-vdW-DF2 force constants of an adsorbate by finite differences in our DFT code, 7 runs (138 atoms): 1,821 to 3,120 s each on 16 vCPUs (AMD EPYC)."]}